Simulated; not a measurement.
{"formula": "SrCeO2I", "space_group": "Cmcm", "property": "band gap", "method": {"name": "HSE06, without phonons or spin–orbit coupling", "program": "dft", "known_error": "We have no test on such magnets, and in our tests on 44 magnetic insulators of 3d metals HSE06 missed the measured gap by 0.7 eV on average."}, "notes": ["The least direct gap is taken within one spin.", "Spin–orbit coupling, which is left out, may narrow this gap.", "In our tests on 207 iodides, it took 0.2 eV off the gap in the median, and up to 0.5.", "Coordinates of k are in the reciprocal axes of the conventional cell.", "The remaining notes are on the crystal's structure and ground state.", "r²SCAN+U can choose the wrong magnetic order, or give one to a crystal that really has none."], "caution": "The crystal's structure or ground state is in some doubt; see the notes after the results.", "structure": {"cell": {"a": 5.989, "b": 13.648, "c": 5.955}, "sites": [["Sr", "4c", 0, 0.0826, 0.25], ["Ce", "4c", 0, 0.4262, 0.25], ["O", "8e", 0.2643, 0, 0], ["I", "4c", 0, 0.7521, 0.25]], "relaxed_in": "r²SCAN+U (U = 1 eV on Ce)", "starting_structure": "a calculated one, made by putting other elements into a structure from the Materials Project or the Crystallography Open Database and relaxing it with the learned potential PET-OMat"}, "values": {"band_gap_eV": 2.36, "gap_type": "indirect", "valence_top_at": "zone-boundary point k = (0, 1, 0)", "conduction_bottom_at": "Γ", "least_direct_gap_eV": 2.41, "least_direct_gap_at": "zone-boundary point k = (0, 1, 0)", "band_gap_with_spin_orbit_eV": null, "sizes_of_the_largest_moments_within_atomic_spheres_μB": {"Ce": 0.92}}, "ground_state": {"method": "r²SCAN+U", "program": "dft", "energy_above_hull_meV_per_atom": 0, "band_gap_eV": 1.09, "band_gap_with_spin_orbit_eV": 1.04, "magnetic_order": "ferromagnetic", "kind_of_order_is_decided_in_this_method": false}, "notes_on_the_results": {"notes": ["Both edges belong to the majority spin.", "HSE06 with spin–orbit coupling isn't set up here for magnets. The change that the coupling makes in r²SCAN+U would leave a gap of 2.31 eV, but what it does to this partly filled shell there needn't hold in HSE06.", "The remaining notes are on the crystal's structure and ground state.", "The magnetic order is undecided, since the lowest states are too close to rank with confidence."]}, "run_times": {"this_property": ["HSE06 single point with band energies (10 atoms, 36 k-points, bands at 3 k-points, spin-polarised): 14 min on 16 vCPUs (AMD EPYC)."]}}